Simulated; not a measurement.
{"fragment": "Cu(CH3C(O)CHC(CH2)O)(acac)", "formula": "CuC10H13O4", "abbreviations": {"acac": "acetylacetonate, C5H7O2"}, "face": "θ-CuAl₂(101)", "about": "Part of a network of reactions for the thermal atomic layer deposition of CuAl2 on itself. The slab was cut from the crystal at rev-vdW-DF2's lattice (a = 6.044, c = 4.870 Å), and is 6.3 Å thick, with its lowest 42% of atoms held and Al and Cu outermost. In rev-vdW-DF2 its surface energy is 20% above that of the lowest face that was tried, (001), at chemical potentials midway between those of the film's equilibria with its two neighbouring solids. In rev-vdW-DF2's tests of this slab with Cl, CO and an adatom, a finer k-mesh than the energies' moved an energy of adsorption by up to 0.03 eV (2.5%), a wider cell (where the site was the same) by 0.01 eV (1.1%), and more held layers by 0.11 eV (10.4%), where the percentages are of those energies' mean size. By rev-vdW-DF2's static energies this ending would take up more Al even at the film's Al-poor limit, so a lone fragment here binds to a face that would probably be partly covered. The film is taken to be this form of the crystal, though it may grow in another, or be amorphous.", "method": "Plane-wave PAW DFT. rev-vdW-DF2 made the structures and vibrations, from starts that learned potentials proposed, and r²SCAN+rVV10, optB88-vdW and RPBE are single points on those structures. optB88-vdW is close kin to rev-vdW-DF2, so their agreement shows little, and RPBE has no dispersion, so it binds large fragments too weakly. A star marks what is adsorbed. Each fragment is alone in its cell on a clean face, where a film that grows is crowded and rough. Energies are electronic, with no zero-point energy unless they say so. The slab is Al64Cu32, with its lowest 40 atoms held, in a cell of 1.88 nm² by 25 Å, with a dipole correction. Its k-mesh is 2×2 shifted for structures and 2×2 shifted for energies, which are extrapolated from a Gaussian smearing of 0.2 eV. Each energy had a search for lower electronic states. rev-vdW-DF2's also tested for a magnet, and the other methods have spin only where it found one. Free molecules and solids were relaxed in rev-vdW-DF2 too, in cells and meshes of their own, and each method has one cutoff for them and the slab. Atoms count as bonded within 1.22 times the sum of their covalent radii plus 0.1 Å, and hollows of different stacking aren't told apart. Wavenumbers are with the slab held still, so by the reduced mass the stretch of a bond to one of its atoms is too low, by up to about half where that atom is much the lighter.", "search": "The learned potential PET-MAD relaxed 112 starts, which were made by docking it at random sites. It then tried 96 changes to the lowest. Another learned potential relaxed 144 more starts. DFT relaxed 6 of the proposed structures. Its state came from none of those searches' starts, but from a second search or a saddle's descent.", "known_errors": ["Against 9 binding energies of H, O and small molecules on Ru, Rh and Ir, derived from measurements, the mean absolute error was 0.33 eV (29% of the mean size) in rev-vdW-DF2, 0.49 (43%) in r²SCAN+rVV10, 0.33 (29%) in optB88-vdW and 0.29 (25%) in RPBE. In rev-vdW-DF2, all of them were too strong. RPBE's error is mostly that of NH₃ and two alkanes, which it binds too weakly or not at all. In rev-vdW-DF2, 7 differences between them of over 0.2 eV (0.61 on average) were 25% off, and 100% had the right sign. So rev-vdW-DF2 missed our pass mark (0.2 eV and 25%, with differences under 50% off and 85% right in sign). Trends between faces are barely tested. No measured case had a halogen, a precursor or a large ligand, or was on Mo or a compound.", "In all 26 whole reactions that were checked against tabulated enthalpies (of metal halides, carbonyls and RuO₄), all four methods put the way from the gaseous precursor to the film too far uphill, by a mean 1.6 to 1.9 eV a molecule (47% to 57% of the mean size). Their spread doesn't show this error, and how it's shared among the steps is unknown.", "A random 75 early fragments were searched again, about three times as hard and from another seed. In rev-vdW-DF2 that found a state over 0.1 eV lower (3% of a mean formation energy) in 6 of them, by at most 0.8 eV. The larger ones among them had had about 50 to 65 starts on PET-MAD, where later ones have 112."], "first_starts_that_became_something_else_on_PET-MAD": {"Cu(acac)* + CH3C(O)CHC(CH2)O*": 13, "Cu(CH3C(O)CHC(CH2)O)* + acac*": 13, "Cu* + acac* + CH3C(O)CHC(CH2)O*": 3, "Cu(acac)* + cyclo[C(O)CH(C(CH3)(O))CH2]*": 1, "others": 1}, "formation_energy_eV": {"reaction": "Cu(solid) + 10 CH4(g) + 4 H2O(g) → Cu(CH3C(O)CHC(CH2)O)(acac)* + 17.5 H2(g)", "rev-vdW-DF2": 7.87, "r²SCAN+rVV10": 8.9, "optB88-vdW": 7.29, "RPBE": 11.94, "range": "4.65 eV, 52% of their mean size (1.61 eV without RPBE)", "signs": "agree"}, "in_rev-vdW-DF2": {"bonded": "Cu to 2 Al and 1 Cu; C to 1 Cu; O to 1 Al (×4)", "bonds_to_the_slab_Å": {"Cu1–Al(s)": [2.4, 2.46], "Cu1–Cu(s)": [2.51], "C2–Cu(s)": [2.17], "O6–Al(s)": [1.84], "O14–Al(s)": [1.86], "O20–Al(s)": [1.85], "O28–Al(s)": [1.93]}, "own_bonds_Å": {"C2–C5": 1.42, "C5–O6": 1.31, "Cu1–C7": 2.27, "C5–C7": 1.45, "C7–C9": 1.41, "C9–C10": 1.5, "C9–O14": 1.31, "C15–C19": 1.49, "C19–O20": 1.29, "C19–C21": 1.41, "C21–C23": 1.39, "C23–C24": 1.49, "Cu1–O28": 2.19, "C23–O28": 1.32}, "bader_charge_e": -2.76, "bader_charges_e": {"Cu1": -0.24, "C2": -0.18, "C5": 0.67, "O6": -1.35, "C7": -0.13, "C9": 0.68, "C10": 0.02, "O14": -1.32, "C15": 0.01, "C19": 0.73, "O20": -1.32, "C21": -0.04, "C23": 0.65, "C24": 0.01, "O28": -1.3}, "work_function_eV": {"clean": 4.58, "with_it": 3.54}, "d_band_centre_of_the_bonded_atoms_when_clean_eV": -3.3, "largest_move_of_a_slab_atom_Å": 0.65, "poses_and_their_eV_above_it_on_the_structures_mesh": [["Cu to 2 Al and 1 Cu; C to 1 Cu; O to 1 Al (×4)", 0.0], ["Cu to 2 Al and 1 Cu; O to 1 Al (×4)", 0.15], ["Cu to 2 Al and 1 Cu; C to 1 Al; O to 1 Al (×3)", 0.72], ["Cu to 2 Al and 1 Cu; C to 1 Cu; O to 1 Al (×3)", 0.76], ["Cu to 2 Al and 1 Cu; O to 1 Al and 1 Cu; O to 1 Al (×2)", 0.87]], "structure_Å": "Cu1 0.00 0.00 0.87; C2 2.12 2.84 1.93; H3 2.59 2.06 2.53; H4 2.52 3.84 2.13; C5 0.70 2.79 1.85; O6 0.05 3.78 1.29; C7 -0.07 1.68 2.39; H8 0.41 1.09 3.16; C9 -1.48 1.69 2.37; C10 -2.28 0.84 3.31; H11 -3.03 0.26 2.74; H12 -1.65 0.15 3.89; H13 -2.83 1.50 4.00; O14 -2.20 2.43 1.57; C15 5.97 0.01 3.29; H16 6.77 -0.44 2.67; H17 6.19 1.09 3.34; H18 5.99 -0.42 4.30; C19 4.67 -0.20 2.60; O20 4.57 0.31 1.42; C21 3.63 -0.95 3.20; H22 3.82 -1.41 4.16; C23 2.37 -1.11 2.63; C24 1.33 -1.97 3.25; H25 0.35 -1.47 3.24; H26 1.59 -2.27 4.27; H27 1.21 -2.88 2.63; O28 2.03 -0.55 1.48; Al(s) 0.68 1.26 -1.06; Cu(s) -1.98 0.81 -0.44; Al(s) -1.65 -1.60 -0.01; Cu(s) 2.68 2.63 -0.16; Al(s) -1.49 3.62 0.31; Al(s) 3.22 0.18 0.16"}, "doubts": ["Some of these results are doubtful; see the notes after them."], "notes_on_the_results": {"doubts": ["In DFT 1 of its 6 starts didn't stay whole, and the lowest of those became Cu* + acac* + CH3C(O)CHC(CH2)O*, so this minimum may be a high and short-lived one, whose energy is no guide to how strongly the face binds it."]}, "run_times": ["a search for a fragment's poses with the learned potential PET-MAD (124 atoms): 2,488 s on 16 vCPUs (AMD EPYC).", "relaxations with a learned potential, and not DFT (124 atoms): 41 s on one shared H100.", "rev-vdW-DF2 relaxation of a slab, 7 runs (96 to 124 atoms): 142 to 1,613 s each on 16 vCPUs (AMD EPYC, Intel Xeon).", "rev-vdW-DF2 single point on a slab, with a search for lower electronic states, 3 runs (96 to 124 atoms): 40 to 438 s each on 16 vCPUs (Intel Xeon).", "r²SCAN+rVV10 single point on a slab, with a search for lower electronic states, 2 runs (96 to 124 atoms): 136 to 189 s each on 16 vCPUs (Intel Xeon).", "optB88-vdW single point on a slab, with a search for lower electronic states, 2 runs (96 to 124 atoms): 31 to 44 s each on 16 vCPUs (AMD EPYC).", "RPBE single point on a slab, with a search for lower electronic states, 2 runs (96 to 124 atoms): 27 to 39 s each on 16 vCPUs (AMD EPYC).", "rev-vdW-DF2 force constants of an adsorbate by finite differences in the DFT code, 5 runs (124 atoms): 720 to 1,348 s each on 16 vCPUs (AMD EPYC, Intel Xeon)."]}